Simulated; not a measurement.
{"property": "binding of a point defect to a dislocation", "host": "GaAs", "host_structure": "zinc-blende", "dislocation": "Lomer edge dislocation", "burgers_vector": "1/2⟨110⟩, 4.01 Å long", "line": "⟨110⟩", "glide_plane": "{001}", "core": "Ga core", "form": "5/7 ring (rings as seen along the line)", "defect": "O in place of As", "series": ["Substitutes for As, and its vacancy, at the Lomer edge dislocation (Ga core) in GaAs, by defect", "O in place of As at the dislocations of GaAs, by dislocation"], "definition": "The defect's energy in the perfect crystal less that at its best place found at the core, each over the same cell without it, so that a positive value means attraction. The defect is defined by the atoms added and removed, and may take any shape. The main value has the Fermi level 47% of the way up each method's own gap, which is about as near to the middle as the clean cores stay neutral in HSE06, and on each side the charge that HSE06 makes stable there, among those found. The cores' own bands keep their filling.", "cell": "A periodic cell of 560 atoms, 16.0 Å long along the line, has two straight dislocations of opposite sign. Each lies 20 Å from the nearest other, and the cell was strained to cancel its mean stress, except along the line. The two cores are chemically unlike, and can carry opposite charges, which shifts each one's electrostatic potential. One dislocation takes the defect.", "method": "Plane-wave PAW DFT in our DFT code, at 0 K, with no vibrations or spin–orbit coupling. Every run has a cutoff of 330 eV (the middle of its fade, and below the program's default for many elements), with our DFT code's larger frozen core for As, and Gaussian smearing of 0.01 eV. r²SCAN relaxed the structures, at its own lattice. The values in HSE06 and a dielectric-dependent r²SCAN hybrid (8.6% exact exchange, which is 1/ε∞ in r²SCAN) are single points on those. Each supercell's energy follows our DFT code's search for lower electronic states, magnetic ones included. The reference is a perfect supercell of 576 atoms with the same length along the line. Forces are under 0.02 eV/Å, at the k-point (¼, ¼, ¼). Charged cells have Kumagai and Oba's correction, with r²SCAN's static permittivity (a mean of 13.7), and the two cells are aligned by the potential at the atoms farthest from the cores. A charge counts only where our own test finds its carriers bound to the defect, and not spread through the cell or along a core. A carrier that only a hybrid's own relaxation would trap is missed.", "search": "At the core the learned potential PET-MAD made 55 relaxations, from unlike sites and from random leaps. At each charge of the main search another learned potential relaxed 35 starts. DFT relaxed 13 structures: the lowest of those and some sites picked for their strain or bonding, and at other charges its own lowest and some with a bond opened. The perfect crystal was searched likewise, with 9 in DFT.", "known_errors": "This kind of calculation missed its small check against measurements. In Si, r²SCAN binds neutral O 44% and neutral B 90% more strongly than measured, and neutral Au 53% more weakly, though measurements average over sites. A weaker check of sites, mostly against images of nitride alloys, passed with 9 of 10: in eight cases in GaN, AlN and diamond (four from one experiment) r²SCAN puts the solute on the observed side of the core, as its size alone would, and in GaN it picks the dislocation that gathers more Al, but not the one that gathers more Mg. Binding energies in other hosts, and the charge levels, are unchecked. In 15 repeats, a cell with 1.8 times the atoms changed r²SCAN's binding by 0.025 eV (3%) on average, and by up to 0.08 eV (20%) for a charged dopant in GaAs. In 5, a longer line changed it by 0.016 eV (1%) on average. In 29 random cases, two searches from different seeds, one twice as wide and neither with exchanges of atoms, gave main values within 0.05 eV in 25. For a vacancy and an interstitial in SiC they differed by 0.6 and 0.7 eV (19 and 66%). In 6 cases the energy at some charge differed by over 0.1 eV, so the other charges and the levels are less sure. On 67 bindings in 14 semiconductors, r²SCAN in VASP differed by 0.024 eV (2%) on average, and at most by 0.18 eV (43%), for Cu in InP. That leaves out five in which VASP ended in another spin state, and those in which it gave no value. In 58 tests of r²SCAN, PBEsol and RPBE on small cells, these settings gave forces within 0.5% of those at 600 eV with the default cores.", "doubts": ["A charged defect's binding here includes the electrostatic potential of a charged line, which depends on the distance to the other core, and in a real crystal on its screening.", "Some of these results are doubtful; see the notes after them."], "charge": {"at_the_core": 1, "in_the_perfect_crystal": 1}, "binding_energy_eV": {"r²SCAN": 1.84, "HSE06": 1.88, "dielectric-dependent r²SCAN hybrid": 1.9}, "by_charge": {"+1": {"r²SCAN at the core": "3 Ga at 1.92–2.05 Å, 0.0 μB", "r²SCAN in the perfect crystal": "3 Ga at 2.01 Å, 0.0 μB", "binding_eV": {"r²SCAN": 1.84, "HSE06": 1.88}}, "0": {"r²SCAN at the core": "leaves electrons in a band", "r²SCAN in the perfect crystal": "3 Ga at 2.00 Å, 1.0 μB"}, "−1": {"r²SCAN at the core": "leaves electrons in a band", "r²SCAN in the perfect crystal": "3 Ga at 1.93–2.03 Å, 0.0 μB"}, "−3": {"r²SCAN at the core": "not calculated", "r²SCAN in the perfect crystal": "leaves electrons in a band"}}, "charge_levels": {"about": "Transitions between the charges that count, in eV above the perfect crystal's valence edge, so with no shallow, hydrogen-like ones. HSE06 has only the charges that r²SCAN makes stable in or near its gap, at the core or in the crystal. The core's are given only within the window in which the clean core stays neutral, as judged by the clean array's bands and by opening a bond to trap two carriers.", "r²SCAN": {"crystal's_gap": 0.96, "in_the_perfect_crystal": {"+1/−1": 0.72}, "window": [0.24, 0.37], "at_the_core": "none found", "binding_eV_with_the_Fermi_level_at_the_window's_ends": [1.84, 1.84]}, "HSE06": {"crystal's_gap": 1.36, "in_the_perfect_crystal": {"+1/−1": 0.97}, "window": [0.28, 0.69], "at_the_core": "none found", "binding_eV_with_the_Fermi_level_at_the_window's_ends": [1.88, 1.88]}}, "structures_in_r²SCAN": {"about": "Of the main states. Atoms are given in Å from the guest, with z along the line, and at the core y normal to {001}. The crystal's nearest neighbours are 2.45 Å apart. A Löwdin charge depends on its basis, and suits only a comparison of the two places.", "clean_core": {"period_ang": 4.01, "in_8.02_ang_of_line": {"rings_of_3_4_5_or_7_atoms": {"5": 4, "7": 4}, "atoms_without_their_four_usual_neighbours": {"Ga bonded to 3 As and 1 Ga": 4}}, "shortest_and_longest_bonds_ang": {"Ga–As": [2.37, 2.71], "Ga–Ga": [2.43, 2.44]}, "least_and_greatest_bond_angle_deg": [98, 133]}, "at_the_core": {"ang_from_the_core's_middle": 3.7, "side": "the extra half-plane's (compressed)", "clean_site's_Voronoi_volume_percent_over_the_crystal's": -6.0, "clean_site's_neighbours": {"Ga": 4}, "electron's_potential_energy_at_the_clean_site_over_the_far_atoms'_eV": 0.85, "nearest_atoms": "3 Ga at 1.92–2.05 Å", "ang_off_its_site": 0.47, "host_atoms_that_moved_over_0.3_bonds": 0, "Lowdin_charge_e": -0.67, "moment_added_to_the_cell_muB": 0.0, "charge_correction_eV": 0.06, "atoms": ["O 0.00 0.00 0.00", "Ga -1.68 -0.90 -0.21", "Ga 1.56 -1.11 -0.28", "Ga 0.47 1.34 1.48", "Ga 0.67 1.79 -2.61", "As 1.74 -2.52 1.68", "As 3.50 0.28 -0.36", "As -2.07 -2.37 1.69", "As -3.54 0.62 -0.32", "As -0.08 0.30 3.64", "Ga 2.91 1.55 1.62", "As 1.69 -2.46 -2.30", "As -1.07 3.25 1.59", "As -2.03 -2.30 -2.24", "Ga 3.07 1.57 -2.36", "Ga -3.30 2.02 1.68", "As -1.11 3.36 -2.33", "Ga -0.21 -3.88 1.70", "Ga 1.75 -1.21 3.70", "Ga -2.01 -1.06 3.72", "As -0.06 0.33 -4.40"]}, "in_the_perfect_crystal": {"nearest_atoms": "3 Ga at 2.01 Å", "ang_off_its_site": 0.49, "host_atoms_that_moved_over_0.3_bonds": 0, "Lowdin_charge_e": -0.67, "moment_added_to_the_cell_muB": 0.0, "charge_correction_eV": 0.06, "atoms": ["O 0.00 0.00 0.00", "Ga -1.16 0.82 1.43", "Ga -0.16 -1.99 -0.28", "Ga 1.82 0.82 -0.28", "Ga -1.61 1.14 -2.79", "As -0.19 0.14 3.59", "As 0.94 -3.07 1.63", "As 3.21 0.14 1.63", "As -1.34 3.32 1.52", "As -3.57 0.15 1.52", "As 3.12 0.15 -2.32", "As 0.89 -2.99 -2.32", "As 2.00 3.32 -0.39", "As -2.46 -2.99 -0.39", "Ga 3.26 -2.31 1.64", "Ga -0.22 -2.31 3.65", "Ga 2.10 0.97 3.65"]}}, "notes_on_the_results": {"doubts": ["In r²SCAN the clean cell would itself take up charge at that Fermi level, so the neutral line isn't the true reference there.", "So whatever happens over about 5 Å from a core may owe more to the cell than to a lone dislocation."]}, "run_times": ["r²SCAN relaxation of the host alone in the dipole's cell, with a search for lower electronic states, in our DFT code (560 atoms): 49 s on one H200.", "a search of a defect's sites and shapes, with the learned potential PET-MAD, 2 runs (560 to 576 atoms): 272 to 309 s each on 16 vCPUs (AMD EPYC).", "r²SCAN relaxation of the defect in the dipole's cell, with a search for lower electronic states, in our DFT code, 13 runs (560 atoms): 47 to 81 s each on one H100.", "relaxations with a learned potential, and not DFT, 7 runs (560 to 576 atoms): 5 to 10 s each on one shared H100.", "HSE06 single point of the defect in the dipole's cell, with a search for lower electronic states, in our DFT code (560 atoms): 102 s on one H100.", "HSE06 single point of the host alone in the dipole's cell, with a search for lower electronic states, in our DFT code (560 atoms): 83 s on one H200.", "r²SCAN relaxation of carriers that the clean core traps, in the dipole's cell, with a search for lower electronic states, in our DFT code, 2 runs (560 atoms): 45 to 52 s each on one H200.", "HSE06 single point of carriers that the clean core traps, in the dipole's cell, with a search for lower electronic states, in our DFT code (560 atoms): 82 s on one H200.", "dielectric-dependent r²SCAN hybrid single point of the defect in the dipole's cell, with a search for lower electronic states, in our DFT code (560 atoms): 126 s on one H100.", "dielectric-dependent r²SCAN hybrid single point of the host alone in the dipole's cell, with a search for lower electronic states, in our DFT code (560 atoms): 116 s on one H200.", "r²SCAN relaxation of the host alone in the perfect supercell, with a search for lower electronic states, in our DFT code (576 atoms): 41 s on one H100.", "r²SCAN relaxation of the defect in the perfect supercell, with a search for lower electronic states, in our DFT code, 9 runs (576 atoms): 45 to 112 s each on one H100.", "HSE06 single point of the defect in the perfect supercell, with a search for lower electronic states, in our DFT code, 2 runs (576 atoms): 108 to 112 s each on one H100.", "HSE06 single point of the host alone in the perfect supercell, with a search for lower electronic states, in our DFT code (576 atoms): 87 s on one H200.", "dielectric-dependent r²SCAN hybrid single point of the defect in the perfect supercell, with a search for lower electronic states, in our DFT code (576 atoms): 129 s on one H100.", "dielectric-dependent r²SCAN hybrid single point of the host alone in the perfect supercell, with a search for lower electronic states, in our DFT code (576 atoms): 114 s on one H200."]}